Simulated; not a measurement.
{"formula": "Ba2AuZn3Al4", "space_group": "P-4m2", "property": "relaxed structure and formation energy", "method": {"name": "r²SCAN", "program": "dft", "known_error": "On alloys and other crystals with few anions or none in our tests, it missed measured formation enthalpies by 0.05 eV per atom and volumes by 1.5% on average. Its competing phases and elements may have used any of our builds. Put on one zero, their energies agreed within 0.13 meV per atom in nine of ten, but about one magnetic run in fifty ended in another state."}, "notes": ["A learned potential took the relaxation's first steps, and DFT finished it. No distortion of lower symmetry was looked for, except any that an order of spins or orbitals brings, so the crystal may be unstable against one.", "The values with spin–orbit coupling rest on a further run, with no atom moved. All the others leave it out.", "The hull is built from a list of measured and predicted phases of these elements, in the same method. Most of those were relaxed by a learned potential and then loosely by DFT, which in a few left the potential's cell as it was.", "In our tests the cohesive energies of 22 transition metals missed by 0.4 eV per atom on average, and a compound carries its elements' errors in proportion.", "The states at the Fermi level are averaged over about 0.1 eV.", "A label such as Zn1 counts that element's sites, in the structure's order.", "The formation energy is relative to bcc Ba, fcc Au, hcp Zn and fcc Al.", "Our list of phases has no other structure of this formula, so none was compared."], "values": {"formation_energy_eV_per_atom": -0.336, "energy_above_hull_meV_per_atom": 57, "cohesive_energy_eV_per_atom": 2.96, "band_gap_eV": 0.0, "states_at_fermi_level_per_eV_per_atom": 0.48, "unenhanced_sommerfeld_coefficient_mJ_per_K2_per_mol_of_atoms": 1.12, "density_g_per_cm3": 5.69, "volume_Å3_per_atom": 22.62, "magnetic_order": "none", "formation_energy_with_spin_orbit_eV_per_atom": -0.343, "band_gap_with_spin_orbit_eV": 0.0, "states_at_fermi_level_with_spin_orbit_per_eV_per_atom": 0.47, "dimensions_of_bonding": 3, "is_polar": false, "nearest_neighbours_Å": {"Au–Al": 2.61, "Zn–Al": 2.61, "Ba–Zn": 3.47}, "neighbours": {"Ba": "6 Zn (4 at 3.47 and 2 at 3.56 Å), 8 Al (4 at 3.50 and 4 at 3.59 Å) and 2 Au at 3.56 Å", "Au": "4 Al at 2.61 Å, 4 Zn at 3.19 Å and 4 Ba at 3.56 Å", "Zn1": "4 Al at 2.61 Å, 4 Au at 3.19 Å and 4 Ba at 3.56 Å [distorted cuboctahedron]", "Zn2": "5 Al (4 at 2.68 and 1 at 2.79 Å) and 4 Ba at 3.47 Å", "Al1 and Al2": "4 Zn at 2.68 Å, 4 Al at 3.19 Å and 4 Ba at 3.59 Å [distorted cuboctahedron]", "Al3": "2 Au at 2.61 Å, 3 Zn (2 at 2.61 and 1 at 2.79 Å) and 4 Ba at 3.50 Å"}, "lowest_mixture_of_other_formulas": [{"formula": "BaAuAl3", "space_group": "I4mm", "share_of_atoms": 0.357, "formation_energy_eV_per_atom": -0.497, "structure_is_by_analogy": true}, {"formula": "Ba2Zn9Al", "space_group": "C2", "share_of_atoms": 0.343, "formation_energy_eV_per_atom": -0.272, "structure_is_from": "our own calculations"}, {"formula": "BaZnAl3", "space_group": "I4mm", "share_of_atoms": 0.214, "formation_energy_eV_per_atom": -0.29, "structure_is_by_analogy": true}, {"formula": "BaAuAl", "space_group": "P2_13", "share_of_atoms": 0.086, "formation_energy_eV_per_atom": -0.702, "structure_is_from": "OQMD"}], "energy_above_that_mixture_meV_per_atom": 57}, "structure": {"cell": {"a": 4.517, "c": 11.09}, "sites": [["Ba", "2g", 0, 0.5, 0.2484], ["Au", "1a", 0, 0, 0], ["Zn", "1b", 0.5, 0.5, 0], ["Zn", "2g", 0, 0.5, 0.6297], ["Al", "1c", 0.5, 0.5, 0.5], ["Al", "1d", 0, 0, 0.5], ["Al", "2g", 0, 0.5, 0.8816]], "relaxed_in": "r²SCAN", "before_relaxation": {"source": "a calculated one from the Alexandria database", "space_group": "P-4m2", "cell": {"a": 4.624, "c": 10.801}, "sites": [["Ba", "2g", 0, 0.5, 0.2489], ["Au", "1a", 0, 0, 0], ["Zn", "1b", 0.5, 0.5, 0], ["Zn", "2g", 0, 0.5, 0.6294], ["Al", "1c", 0.5, 0.5, 0.5], ["Al", "1d", 0, 0, 0.5], ["Al", "2g", 0, 0.5, 0.8821]]}}, "notes_on_the_results": {"notes": ["No lower state came from starting with parallel spins."]}, "run_times": {"relaxation_and_ground_state": ["The learned potential PET-MAD, first guess at the structure, which DFT may not use (10 atoms): 12 s on 4 vCPUs (AMD EPYC).", "r²SCAN single point, 5 runs (10 atoms): from 9 s (144 k-points, light settings) to 18 s (384 k-points) on 4 vCPUs (AMD EPYC), summing to 72 s.", "r²SCAN relaxation (10 atoms, 196 k-points, 5 steps): 9 s on 16 vCPUs (AMD EPYC).", "r²SCAN single point with band energies (10 atoms, 196 k-points, bands at 121 k-points): 10 s on 16 vCPUs (AMD EPYC).", "r²SCAN single point with density of states (10 atoms, 147 k-points, 1,176-point k-mesh for the density of states): 10 s on 16 vCPUs (AMD EPYC).", "r²SCAN+SOC single point with density of states (10 atoms, 147 k-points, 1,176-point k-mesh for the density of states): 22 s on 16 vCPUs (AMD EPYC).", "Together these used 19 vCPU-minutes."]}}